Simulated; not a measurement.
{"material": "amorphous Hf₅₃La₂₄Ta₁₆Ti₇ oxide", "family": "optical oxide films and glasses", "design": {"base": "Hf", "second": "Ti", "second_percent": 7, "third": "Ta", "third_percent": 16, "fourth": "La", "fourth_percent": 24}, "nominal_atomic_percent": {"Hf": 17.91, "La": 8.11, "O": 66.22, "Ta": 5.41, "Ti": 2.36}, "method": "The learned potential PET-MAD-S 1.6 cooled 6 melts of about 101 atoms (starting temperature 4100 to 4500 K) at 91 to 99 K/ps, with its pressure corrected to DFT's, to 45% of their starting temperature, and then to 300 K in a few ps. r²SCAN+rVV10 then relaxed each glass's atoms and volume at 0 K. Springs kept the hot anions from pairing. So fast a quench leaves more disorder than a real glass has, and the composition may really crystallise or unmix. VASP then calculated the cells in r²SCAN+rVV10 at one k-point, without spin. A cell counts as relaxed if no force is over 0.15 eV/Å. A learned potential proposes how the ions follow a strain or a field, and directions in which it slides are pinned. That can leave one cell's modulus a fifth too high. The moduli are Voigt's averages, an upper bound. Neighbours are counted within 1.32 times the cation's usual distance to its three nearest anions, and their means are over the cations. The mean bond length averages each kind of bond's median. The formation energy is from the elements' crystals and molecules, whose runs had their own cutoff and k-meshes, with no correction. The electrons' responses are plain r²SCAN's. The spectrum is of independent electrons on a finer mesh, with the empty bands raised by HSE06's shift. Tauc's line is fitted where α is 30,000 to 200,000 per cm, and no gap is given where it ends well below the cells' lowest transitions. The index is at 633 nm, from ε∞ in a finite field, with that spectrum's dispersion.", "check_against_measurements": {"summary": "Against measurements on dense films and bulk glasses of oxides and oxynitrides, this method's mean error, and its root-mean-square error in a change, were: density 1% low and 5% (45 cases); Young's modulus 18% low and 21% (29 cases); index 1% high and 3% (34 cases); dielectric constant κ 3% low and 37% (76 cases); Tauc gap 13% low and 23% (31 cases, and 1 with no value). Over amorphous materials of all sorts, they were 1% high and 2% for 50 bond lengths, and 1% high and 13% for 53 coordination numbers. No formation energy or thermal conductivity was compared.", "properties": {"density": {"bar": "met", "least_change_taken_as_resolved": "12%"}, "Young's modulus": {"bar": "missed, with an error in a change of 21% (23% among films), against a bar of 11% and 64% for predicting no change", "least_change_taken_as_resolved": "26%"}, "refractive index": {"bar": "missed, with an error in a change of 4.1% among films, against a bar of 3.5% and 19% for predicting no change", "least_change_taken_as_resolved": "7%"}, "dielectric constant κ": {"bar": "missed, with an error in a change of 37% (45% among films), against a bar of 15% and 90% for predicting no change", "least_change_taken_as_resolved": "57%"}, "Tauc gap": {"bar": "missed, with an error in a change of 23%, against a bar of 9% and 39% for predicting no change", "least_change_taken_as_resolved": "26%"}, "mean bond length": {"bar": "missed, with an error in a change of 2.7% among films, against a bar of 2% and 22% for predicting no change", "least_change_taken_as_resolved": "4%"}, "mean coordination number": {"bar": "missed, with an error in a change of 13% (15% among films), against a bar of 10% and 69% for predicting no change", "least_change_taken_as_resolved": "17%"}}}, "density_g_per_cm3": {"mean": 8.045, "standard_error": 0.065, "cells": 6}, "youngs_modulus_gpa": {"mean": 118.747, "standard_error": 4.364, "cells": 6}, "refractive_index": {"mean": 2.089, "standard_error": 0.006, "cells": 4}, "static_dielectric_constant": {"mean": 20.747, "standard_error": 0.828, "cells": 4}, "tauc_gap_ev": {"mean": 4.702, "standard_error": 0.099, "cells": 4}, "mean_coordination": {"mean": 6.461, "standard_error": 0.057, "cells": 6}, "mean_bond_length_angstrom": {"mean": 2.189, "standard_error": 0.007, "cells": 6}, "formation_energy_ev_per_atom": {"mean": -3.615, "standard_error": 0.005, "cells": 6}, "reuss_lower_bound_on_youngs_modulus_gpa": 104.556, "neighbours": {"Hf": {"O": {"number": 6.259, "median_distance_angstrom": 2.103}}, "La": {"O": {"number": 7.694, "median_distance_angstrom": 2.51}}, "O": {"Hf": {"number": 1.69, "median_distance_angstrom": 2.103}, "La": {"number": 0.942, "median_distance_angstrom": 2.51}, "Ta": {"number": 0.47, "median_distance_angstrom": 1.962}, "Ti": {"number": 0.192, "median_distance_angstrom": 1.936}}, "Ta": {"O": {"number": 5.697, "median_distance_angstrom": 1.962}}, "Ti": {"O": {"number": 5.5, "median_distance_angstrom": 1.936}}}, "spectrum": {"note": "Near and below the gap it includes the defect states that so fast a quench leaves.", "photon_energy_ev": [3.7, 4.2, 4.7, 5.2, 5.7, 6.2, 6.7, 7.2, 7.7], "epsilon_2": [0.0, 0.0, 0.028, 0.312, 0.87, 1.892, 2.85, 4.126, 4.777]}, "notes_on_the_results": {"remarks": ["HSE06's highest filled and lowest empty levels at Γ, which may be a defect's, lie 4.65, 4.70, 4.62, 4.52 eV apart in the cells. It puts the six levels on each side of the gap 1.18 eV further apart, on average, than r²SCAN does.", "Tauc's line is fitted to the cells' mean r²SCAN spectrum of independent electrons, raised by that much, where α is 30,000 to 200,000 cm⁻¹. α first reaches 10,000 cm⁻¹ at 4.90 eV and 100,000 cm⁻¹ at 5.75 eV.", "The cells' own indices are 2.082, 2.077, 2.100, 2.096, and those cells' mean density is 7.980 g/cm³."]}, "run_times": ["melt and quench on the learned potential PET-MAD-S 1.6 (with VASP's single points, to correct its pressure), 6 runs (98 to 103 atoms): 5,274 to 7,970 s each on 4 vCPUs (AMD EPYC, Intel Xeon).", "r²SCAN+rVV10 relaxation in VASP, 6 runs (98 to 103 atoms): 669 to 2,041 s each on 16 vCPUs (AMD EPYC, Intel Xeon).", "r²SCAN response to a field in VASP, 4 runs (98 to 103 atoms): 1,884 to 2,497 s each on 16 vCPUs (AMD EPYC, Intel Xeon).", "r²SCAN+rVV10 force constants in VASP, 4 runs (98 to 103 atoms): 676 to 1,105 s each on 16 vCPUs (AMD EPYC, Intel Xeon).", "r²SCAN+rVV10 elastic constants in VASP, 6 runs (98 to 103 atoms): 1,382 to 3,767 s each on 16 vCPUs (AMD EPYC, Intel Xeon).", "HSE06 levels in VASP, 4 runs (98 to 103 atoms): 198 to 457 s each on 16 vCPUs (AMD EPYC, Intel Xeon).", "r²SCAN optical spectrum in VASP, 4 runs (98 to 103 atoms): 535 to 1,473 s each on 16 vCPUs (AMD EPYC, Intel Xeon)."]}